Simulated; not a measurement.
{"material": "amorphous Mg₂Ta₂O₇ on SiGe", "family": "amorphous insulators on silicon, germanium and other cubic channels", "design": {"channel": "SiGe", "host": "Mg", "guest": "Ta", "share": 0.5, "nitrogen": 0}, "what": "one periodic stack of amorphous Mg₂Ta₂O₇ and SiGe(001), with two interfaces", "formula": "Mg22Ta22Ge44O93Si44", "method": "A stack is periodic, with two abrupt interfaces on SiGe(001), and has no native oxide, interlayer, hydrogen or fixed charge. The insulator has just enough extra anions to take the electrons of the faces' cut bonds. The channel is an unstrained, ordered cell of eight atoms, and not a random alloy. The insulator was melted and quenched between the faces by the learned potential PET-MAD, with every mass set to 25 u, under restraints that keep the channel whole, its back bonds free of anions, the anions apart and the film unpolarised. Then r²SCAN relaxed it for up to about eight steps at one k-point, with the channel's inner planes held, and lined up the two sides by the potentials at their atoms. The insulator's edges are medians over 6 cells of the glass alone, which PET-MAD quenched and r²SCAN relaxed. They are from PBE0 with 1/ε∞ of exact exchange, in one snapshot of PET-MAD's zero-point and 300 K vibrations. The channel's edges are HSE06's at r²SCAN's lattice, with the valence edge raised as spin–orbit coupling raises r²SCAN's. The code is our DFT code, but for the channel's lattice and spin–orbit shift and the glass's ε∞, which are VASP's.", "check_against_measurements": {"summary": "This method failed its check, against internal photoemission from one group on 12 channels and photoemission from seven groups on silicon. Between channels, a change in the insulator's conduction edge over the channel's valence edge was 0.68 eV off (root mean square), where 0.5 was allowed and predicting no change gives 0.70. A change of insulator was 0.69 eV off for electrons, against 0.64, and 0.87 for holes, against 0.92. Without silica, both were about twice as far off as predicting no change. Against internal photoemission, the conduction edges of insulators other than silica lay 0.5 eV too low on silicon, on average, and 0.5 eV too high on germanium. Barriers for holes were 0.7 eV too high on average, and Al₂O₃'s and HfO₂'s on silicon 0.9 to 2.3 eV too high. Nine of the alloy channels weren't compared, SiGe among them. The channel's gap, which the barrier for electrons subtracts, is unchecked, as are the density, the permittivity and the bonds.", "properties": {}}, "caveats": ["The potential feels no long-range field, and it sets where the ions near the interface end up, and so the interface's dipole. Melting eight pairs again in r²SCAN moved their mean barriers by up to 0.7 eV, and the standard errors leave that out.", "A stack has a gap if r²SCAN gives it over 0.3 eV at its one k-point. The others are averaged in, and the mean is unsound if they are the majority.", "By our own rule, a cell is partly crystallised if its cations' strongest Bragg peak is over half a perfect crystal's. Glassy ones have 0.15 to 0.4 of it, and some lie between.", "The hybrid's gaps of these glasses can miss those of real films by about 2 eV either way. Silica's is 9.9 eV against a measured 8.9 (Afanas'ev and Stesmans, 2000)."], "this_stack": {"electron_barrier_ev": 2.587, "hole_barrier_ev": 2.826, "r2scan_gap_at_one_k_point_ev": 0.444}, "mean_of_all_stacks": {"electron_barrier_ev": 1.897, "hole_barrier_ev": 3.516, "percent_with_a_gap": 100.0}, "partly_crystallised": false, "strongest_bragg_peak_of_the_cations": 0.147, "mean_atom_of_the_channel_faces": {"bonds_to_insulator_anions": 1.938, "bonds_to_insulator_cations": 0.062, "bonds_along_the_face": 0.0, "share_with_under_four_bonds": 0.062}, "largest_force_left_ev_angstrom": 0.289, "quench_ps": 14.1, "structure_from_learned_potential": {"lattice_angstrom": [[11.106, 0.0, 0.0], [0.0, 11.106, 0.0], [0.0, 0.0, 31.357]], "sites_fractional": [["Si", 0.0159, 0.9967, 0.4415], ["Ge", 0.2132, 0.2281, 0.4402], ["Si", 0.0337, 0.523, 0.4431], ["Ge", 0.2435, 0.7499, 0.446], ["Si", 0.5176, 0.0316, 0.4451], ["Ge", 0.723, 0.2495, 0.4371], ["Si", 0.5149, 0.5066, 0.4421], ["Ge", 0.7239, 0.7208, 0.4483], ["Si", 0.1153, 0.3774, 0.3955], ["Ge", 0.3749, 0.1256, 0.3995], ["Si", 0.1233, 0.8697, 0.3953], ["Ge", 0.3778, 0.6254, 0.4004], ["Si", 0.6125, 0.3811, 0.3918], ["Ge", 0.8782, 0.1229, 0.4017], ["Si", 0.6155, 0.8746, 0.404], ["Ge", 0.8777, 0.6226, 0.4023], ["Si", 0.997, 0.2462, 0.3542], ["Ge", 0.2475, 0.9995, 0.3541], ["Si", 0.9978, 0.7461, 0.3545], ["Ge", 0.25, 0.5007, 0.3546], ["Si", 0.4965, 0.2475, 0.3526], ["Ge", 0.7455, 0.9982, 0.3573], ["Si", 0.502, 0.75, 0.3561], ["Ge", 0.7509, 0.5028, 0.354], ["Si", 0.1223, 0.125, 0.3099], ["Ge", 0.3778, 0.375, 0.3099], ["Si", 0.1223, 0.625, 0.3099], ["Ge", 0.3778, 0.875, 0.3099], ["Si", 0.6223, 0.125, 0.3099], ["Ge", 0.8778, 0.375, 0.3099], ["Si", 0.6223, 0.625, 0.3099], ["Ge", 0.8778, 0.875, 0.3099], ["Si", 0.0027, 0.0, 0.2656], ["Ge", 0.2472, 0.25, 0.2656], ["Si", 0.0027, 0.5, 0.2656], ["Ge", 0.2472, 0.75, 0.2656], ["Si", 0.5027, 0.0, 0.2656], ["Ge", 0.7472, 0.25, 0.2656], ["Si", 0.5027, 0.5, 0.2656], ["Ge", 0.7472, 0.75, 0.2656], ["Si", 0.1223, 0.375, 0.2214], ["Ge", 0.3778, 0.125, 0.2214], ["Si", 0.1223, 0.875, 0.2214], ["Ge", 0.3778, 0.625, 0.2214], ["Si", 0.6223, 0.375, 0.2214], ["Ge", 0.8778, 0.125, 0.2214], ["Si", 0.6223, 0.875, 0.2214], ["Ge", 0.8778, 0.625, 0.2214], ["Si", 0.0027, 0.25, 0.1771], ["Ge", 0.2472, 0.0, 0.1771], ["Si", 0.0027, 0.75, 0.1771], ["Ge", 0.2472, 0.5, 0.1771], ["Si", 0.5027, 0.25, 0.1771], ["Ge", 0.7472, 0.0, 0.1771], ["Si", 0.5027, 0.75, 0.1771], ["Ge", 0.7472, 0.5, 0.1771], ["Si", 0.1223, 0.125, 0.1328], ["Ge", 0.3778, 0.375, 0.1328], ["Si", 0.1223, 0.625, 0.1328], ["Ge", 0.3778, 0.875, 0.1328], ["Si", 0.6223, 0.125, 0.1328], ["Ge", 0.8778, 0.375, 0.1328], ["Si", 0.6223, 0.625, 0.1328], ["Ge", 0.8778, 0.875, 0.1328], ["Si", 0.0006, 0.0023, 0.086], ["Ge", 0.2468, 0.2534, 0.0874], ["Si", 0.003, 0.5013, 0.0884], ["Ge", 0.249, 0.753, 0.087], ["Si", 0.4968, 0.0033, 0.0886], ["Ge", 0.7511, 0.247, 0.087], ["Si", 0.4985, 0.5023, 0.0875], ["Ge", 0.7443, 0.7575, 0.0899], ["Si", 0.1242, 0.3803, 0.0422], ["Ge", 0.3795, 0.1311, 0.043], ["Si", 0.1239, 0.8788, 0.0422], ["Ge", 0.3821, 0.6336, 0.0411], ["Si", 0.6215, 0.3744, 0.0455], ["Ge", 0.8839, 0.131, 0.0376], ["Si", 0.6141, 0.8775, 0.0452], ["Ge", 0.8891, 0.6455, 0.049], ["Si", 0.0346, 0.2407, 0.9943], ["Ge", 0.237, 0.0209, 0.997], ["Si", 0.0183, 0.7439, 0.9973], ["Ge", 0.2298, 0.5311, 0.9976], ["Si", 0.5181, 0.2398, 0.9991], ["Ge", 0.7172, 0.0202, 1.0], ["Si", 0.5362, 0.7289, 0.9973], ["Ge", 0.7449, 0.5256, 0.0124], ["O", 0.3068, 0.973, 0.9492], ["O", 0.9767, 0.3276, 0.6445], ["O", 0.0828, 0.5475, 0.7199], ["O", 0.6726, 0.6892, 0.5917], ["Mg", 0.4431, 0.2814, 0.8233], ["O", 0.831, 0.9437, 0.743], ["Ta", 0.5553, 0.0149, 0.5465], ["O", 0.8983, 0.0699, 0.9135], ["O", 0.2148, 0.5259, 0.8238], ["O", 0.1102, 0.6356, 0.9827], ["Mg", 0.0909, 0.7315, 0.7295], ["O", 0.201, 0.353, 0.6506], ["O", 0.53, 0.6924, 0.8256], ["O", 0.47, 0.4975, 0.6611], ["Mg", 0.2589, 0.6388, 0.8972], ["Ta", 0.1097, 0.2252, 0.6259], ["Ta", 0.2024, 0.5077, 0.7602], ["O", 0.4572, 0.2257, 0.6484], ["Ta", 0.5291, 0.7544, 0.8897], ["O", 0.7224, 0.9845, 0.5682], ["O", 0.9292, 0.0519, 0.8094], ["O", 0.6123, 0.1376, 0.9785], ["Mg", 0.5396, 0.041, 0.8253], ["O", 0.8338, 0.2865, 0.8077], ["O", 0.8224, 0.3607, 0.8918], ["Mg", 0.0779, 0.4842, 0.6611], ["O", 0.3612, 0.8059, 0.882], ["Mg", 0.5373, 0.1826, 0.9118], ["O", 0.0872, 0.4566, 0.8948], ["O", 0.0098, 0.4569, 0.4881], ["O", 0.7197, 0.9385, 0.951], ["O", 0.4266, 0.6718, 0.6003], ["Mg", 0.5043, 0.4853, 0.7354], ["O", 0.7219, 0.3346, 0.4845], ["O", 0.5447, 0.4295, 0.5761], ["O", 0.016, 0.7951, 0.7843], ["O", 0.3041, 0.3213, 0.8663], ["O", 0.3248, 0.4336, 0.7291], ["O", 0.6577, 0.8153, 0.7148], ["O", 0.2656, 0.9378, 0.8184], ["O", 0.1133, 0.1036, 0.4555], ["Mg", 0.1842, 0.7721, 0.8159], ["Ta", 0.7047, 0.97, 0.6974], ["O", 0.6092, 0.8936, 0.8705], ["O", 0.5447, 0.3519, 0.8744], ["Ta", 0.7703, 0.9856, 0.8965], ["O", 0.6512, 0.3813, 0.7336], ["O", 0.6159, 0.6038, 0.4583], ["O", 0.5878, 0.8493, 0.5301], ["O", 0.1024, 0.3639, 0.7857], ["Mg", 0.4, 0.4122, 0.9154], ["O", 0.4589, 0.2894, 0.9556], ["Mg", 0.7795, 0.6501, 0.8485], ["O", 0.9594, 0.8069, 0.9576], ["O", 0.1535, 0.0405, 0.886], ["O", 0.2731, 0.9143, 0.6415], ["O", 0.464, 0.0164, 0.493], ["Ta", 0.8377, 0.4153, 0.6211], ["Ta", 0.5844, 0.7716, 0.77], ["O", 0.6953, 0.4901, 0.642], ["O", 0.5728, 0.186, 0.5512], ["O", 0.9985, 0.1293, 0.5862], ["O", 0.4669, 0.4449, 0.7987], ["Ta", 0.7409, 0.802, 0.5558], ["Ta", 0.2988, 0.9708, 0.8873], ["Mg", 0.041, 0.8709, 0.5341], ["Mg", 0.9832, 0.7154, 0.6246], ["Mg", 0.0426, 0.1582, 0.9071], ["O", 0.7563, 0.2542, 0.6187], ["O", 0.7528, 0.7654, 0.7964], ["O", 0.9275, 0.5564, 0.6387], ["Mg", 0.8729, 0.3661, 0.5111], ["O", 0.1543, 0.6244, 0.6277], ["O", 0.9682, 0.9198, 0.4804], ["O", 0.7808, 0.7384, 0.5012], ["O", 0.9375, 0.204, 0.505], ["O", 0.0005, 0.2991, 0.9488], ["Mg", 0.1631, 0.4254, 0.5223], ["O", 0.6355, 0.6245, 0.9899], ["O", 0.8972, 0.2208, 0.7386], ["O", 0.6769, 0.12, 0.8784], ["O", 0.0738, 0.0958, 0.6691], ["O", 0.0458, 0.2445, 0.8508], ["O", 0.6268, 0.1259, 0.4523], ["Mg", 0.5871, 0.2724, 0.6081], ["Mg", 0.3598, 0.3659, 0.6715], ["Mg", 0.9857, 0.7656, 0.8987], ["O", 0.545, 0.9921, 0.6664], ["O", 0.2556, 0.1288, 0.614], ["O", 0.1333, 0.6254, 0.451], ["Ta", 0.5488, 0.5161, 0.8437], ["O", 0.8438, 0.4395, 0.5642], ["Ta", 0.722, 0.2521, 0.7575], ["O", 0.8391, 0.4784, 0.9708], ["O", 0.187, 0.8993, 0.7352], ["O", 0.5034, 0.6551, 0.7425], ["O", 0.2077, 0.2713, 0.495], ["Ta", 0.2751, 0.0383, 0.7699], ["O", 0.2505, 0.5547, 0.5439], ["O", 0.2819, 0.5095, 0.9461], ["O", 0.138, 0.7452, 0.874], ["O", 0.1363, 0.1264, 0.7708], ["O", 0.3153, 0.0671, 0.7042], ["O", 0.1932, 0.8053, 0.5629], ["O", 0.651, 0.6389, 0.8917], ["Ta", 0.0805, 0.1697, 0.5296], ["O", 0.5028, 0.779, 0.9508], ["Ta", 0.5564, 0.5554, 0.6148], ["O", 0.1226, 0.3054, 0.5674], ["Ta", 0.2622, 0.6658, 0.5854], ["O", 0.4252, 0.0814, 0.8757], ["Mg", 0.8294, 0.0954, 0.6062], ["O", 0.1484, 0.0163, 0.5347], ["O", 0.2291, 0.6742, 0.7644], ["O", 0.8596, 0.8637, 0.8618], ["Ta", 0.1567, 0.3796, 0.8487], ["Ta", 0.9832, 0.2095, 0.7901], ["O", 0.4374, 0.9958, 0.5881], ["O", 0.8041, 0.9781, 0.6522], ["O", 0.6133, 0.2074, 0.8029], ["O", 0.3853, 0.1447, 0.7905], ["Mg", 0.259, 0.9684, 0.5791], ["Mg", 0.57, 0.3441, 0.5189], ["O", 0.9114, 0.8054, 0.5738], ["Ta", 0.4015, 0.0661, 0.6516], ["O", 0.9017, 0.6075, 0.8911], ["Mg", 0.712, 0.2899, 0.8525], ["O", 0.4291, 0.5761, 0.8873], ["O", 0.1277, 0.133, 0.9779], ["O", 0.0442, 0.8189, 0.6729], ["O", 0.464, 0.4201, 0.4779], ["O", 0.7056, 0.501, 0.8258], ["Ta", 0.9208, 0.458, 0.9188], ["O", 0.509, 0.9188, 0.7795], ["Ta", 0.1491, 0.9488, 0.6799], ["Ta", 0.8835, 0.8878, 0.7956], ["O", 0.6738, 0.1246, 0.7215]]}, "structure_after_r2scan": {"lattice_angstrom": [[11.106, 0.0, 0.0], [0.0, 11.106, 0.0], [0.0, 0.0, 31.357]], "sites_fractional": [["Si", 0.0243, 0.9924, 0.4435], ["Ge", 0.2167, 0.2266, 0.4407], ["Si", 0.0345, 0.5169, 0.4435], ["Ge", 0.2422, 0.7438, 0.4557], ["Si", 0.5217, 0.0301, 0.4462], ["Ge", 0.7263, 0.2483, 0.4385], ["Si", 0.5179, 0.5062, 0.4433], ["Ge", 0.7272, 0.7202, 0.4488], ["Si", 0.1189, 0.3743, 0.3959], ["Ge", 0.3772, 0.1242, 0.4007], ["Si", 0.1336, 0.8621, 0.3964], ["Ge", 0.3737, 0.6299, 0.4006], ["Si", 0.6161, 0.3804, 0.3917], ["Ge", 0.8815, 0.1188, 0.4016], ["Si", 0.6175, 0.8729, 0.4049], ["Ge", 0.8794, 0.6217, 0.4031], ["Si", 0.9979, 0.246, 0.3546], ["Ge", 0.2471, 0.9991, 0.3548], ["Si", 0.0001, 0.7473, 0.3555], ["Ge", 0.251, 0.5006, 0.3551], ["Si", 0.4968, 0.2475, 0.3535], ["Ge", 0.7451, 0.9967, 0.3575], ["Si", 0.5024, 0.7495, 0.3566], ["Ge", 0.7522, 0.504, 0.3542], ["Si", 0.1223, 0.125, 0.3099], ["Ge", 0.3778, 0.375, 0.3099], ["Si", 0.1223, 0.625, 0.3099], ["Ge", 0.3778, 0.875, 0.3099], ["Si", 0.6223, 0.125, 0.3099], ["Ge", 0.8778, 0.375, 0.3099], ["Si", 0.6223, 0.625, 0.3099], ["Ge", 0.8778, 0.875, 0.3099], ["Si", 0.0027, 0.0, 0.2656], ["Ge", 0.2472, 0.25, 0.2656], ["Si", 0.0027, 0.5, 0.2656], ["Ge", 0.2472, 0.75, 0.2656], ["Si", 0.5027, 0.0, 0.2656], ["Ge", 0.7472, 0.25, 0.2656], ["Si", 0.5027, 0.5, 0.2656], ["Ge", 0.7472, 0.75, 0.2656], ["Si", 0.1223, 0.375, 0.2214], ["Ge", 0.3778, 0.125, 0.2214], ["Si", 0.1223, 0.875, 0.2214], ["Ge", 0.3778, 0.625, 0.2214], ["Si", 0.6223, 0.375, 0.2214], ["Ge", 0.8778, 0.125, 0.2214], ["Si", 0.6223, 0.875, 0.2214], ["Ge", 0.8778, 0.625, 0.2214], ["Si", 0.0027, 0.25, 0.1771], ["Ge", 0.2472, 0.0, 0.1771], ["Si", 0.0027, 0.75, 0.1771], ["Ge", 0.2472, 0.5, 0.1771], ["Si", 0.5027, 0.25, 0.1771], ["Ge", 0.7472, 0.0, 0.1771], ["Si", 0.5027, 0.75, 0.1771], ["Ge", 0.7472, 0.5, 0.1771], ["Si", 0.1223, 0.125, 0.1328], ["Ge", 0.3778, 0.375, 0.1328], ["Si", 0.1223, 0.625, 0.1328], ["Ge", 0.3778, 0.875, 0.1328], ["Si", 0.6223, 0.125, 0.1328], ["Ge", 0.8778, 0.375, 0.1328], ["Si", 0.6223, 0.625, 0.1328], ["Ge", 0.8778, 0.875, 0.1328], ["Si", 0.9974, 0.0026, 0.0874], ["Ge", 0.2478, 0.2515, 0.0874], ["Si", 0.0043, 0.4994, 0.0887], ["Ge", 0.2499, 0.7509, 0.0884], ["Si", 0.4977, 0.0013, 0.0886], ["Ge", 0.75, 0.2466, 0.0874], ["Si", 0.4992, 0.5006, 0.0874], ["Ge", 0.747, 0.7544, 0.0905], ["Si", 0.1252, 0.3782, 0.0417], ["Ge", 0.3761, 0.1247, 0.0422], ["Si", 0.118, 0.8732, 0.0462], ["Ge", 0.3809, 0.6316, 0.0415], ["Si", 0.6211, 0.3709, 0.0447], ["Ge", 0.8814, 0.1302, 0.0381], ["Si", 0.6167, 0.8729, 0.0458], ["Ge", 0.8879, 0.6393, 0.0489], ["Si", 0.0329, 0.2366, 0.9958], ["Ge", 0.2259, 0.0077, 0.0007], ["Si", 0.0206, 0.7392, 0.9995], ["Ge", 0.2326, 0.5273, 0.9973], ["Si", 0.5174, 0.2334, 0.9996], ["Ge", 0.7197, 0.0134, 0.001], ["Si", 0.5363, 0.726, 0.9991], ["Ge", 0.745, 0.5202, 0.012], ["O", 0.272, 0.9275, 0.9548], ["O", 0.9893, 0.3227, 0.6457], ["O", 0.1053, 0.5458, 0.7228], ["O", 0.6825, 0.6868, 0.592], ["Mg", 0.4619, 0.2859, 0.8203], ["O", 0.8652, 0.9291, 0.7384], ["Ta", 0.5648, 0.0112, 0.5472], ["O", 0.873, 0.0923, 0.903], ["O", 0.2128, 0.5464, 0.831], ["O", 0.1126, 0.6324, 0.9834], ["Mg", 0.1085, 0.73, 0.7323], ["O", 0.213, 0.3471, 0.6532], ["O", 0.5374, 0.6913, 0.8251], ["O", 0.4858, 0.4976, 0.6623], ["Mg", 0.2707, 0.6314, 0.8968], ["Ta", 0.124, 0.2193, 0.6279], ["Ta", 0.2252, 0.5095, 0.7624], ["O", 0.4684, 0.2261, 0.65], ["Ta", 0.5311, 0.7418, 0.8918], ["O", 0.7327, 0.9812, 0.5681], ["O", 0.945, 0.045, 0.807], ["O", 0.6073, 0.1244, 0.9805], ["Mg", 0.5111, 0.0114, 0.8371], ["O", 0.851, 0.2705, 0.8117], ["O", 0.828, 0.3658, 0.8892], ["Mg", 0.0904, 0.4778, 0.664], ["O", 0.3674, 0.7824, 0.8786], ["Mg", 0.514, 0.1392, 0.9178], ["O", 0.096, 0.4497, 0.8993], ["O", 0.0132, 0.4492, 0.4883], ["O", 0.7296, 0.9383, 0.9505], ["O", 0.4352, 0.6627, 0.5988], ["Mg", 0.5243, 0.4882, 0.7336], ["O", 0.7274, 0.3317, 0.4862], ["O", 0.5543, 0.4243, 0.5768], ["O", 0.0244, 0.7759, 0.789], ["O", 0.3204, 0.3279, 0.8663], ["O", 0.3424, 0.4346, 0.7294], ["O", 0.6581, 0.8383, 0.7202], ["O", 0.2541, 0.9276, 0.8227], ["O", 0.1184, 0.1011, 0.4567], ["Mg", 0.1934, 0.7532, 0.8204], ["Ta", 0.7292, 0.9774, 0.6979], ["O", 0.6101, 0.8822, 0.8703], ["O", 0.5614, 0.3577, 0.8721], ["Ta", 0.7609, 0.9795, 0.8939], ["O", 0.6785, 0.3942, 0.7323], ["O", 0.6164, 0.6054, 0.4585], ["O", 0.5984, 0.8467, 0.53], ["O", 0.1323, 0.3689, 0.7888], ["Mg", 0.4189, 0.4096, 0.9152], ["O", 0.461, 0.2777, 0.9546], ["Mg", 0.7904, 0.6621, 0.8483], ["O", 0.9601, 0.8069, 0.9609], ["O", 0.1305, 0.0291, 0.8923], ["O", 0.2942, 0.9135, 0.6452], ["O", 0.4693, 0.0135, 0.4942], ["Ta", 0.8527, 0.4127, 0.6219], ["Ta", 0.5778, 0.778, 0.7715], ["O", 0.7083, 0.487, 0.6413], ["O", 0.5825, 0.1823, 0.5517], ["O", 0.0145, 0.1209, 0.588], ["O", 0.4765, 0.4526, 0.7972], ["Ta", 0.7515, 0.7988, 0.5557], ["Ta", 0.2597, 0.9319, 0.8929], ["Mg", 0.052, 0.8689, 0.5367], ["Mg", 0.9976, 0.7121, 0.6261], ["Mg", 0.0286, 0.1622, 0.9058], ["O", 0.7695, 0.2521, 0.6178], ["O", 0.7517, 0.7833, 0.7964], ["O", 0.9402, 0.5533, 0.6423], ["Mg", 0.8796, 0.3587, 0.5129], ["O", 0.1692, 0.6114, 0.629], ["O", 0.9774, 0.9185, 0.4832], ["O", 0.7896, 0.7332, 0.5011], ["O", 0.945, 0.1965, 0.5086], ["O", 0.9943, 0.2937, 0.9506], ["Mg", 0.1657, 0.4218, 0.5234], ["O", 0.6334, 0.62, 0.9912], ["O", 0.929, 0.2413, 0.7408], ["O", 0.6461, 0.1053, 0.8761], ["O", 0.0896, 0.0928, 0.6718], ["O", 0.0631, 0.2467, 0.8514], ["O", 0.63, 0.126, 0.4533], ["Mg", 0.5986, 0.2678, 0.6087], ["Mg", 0.3732, 0.3666, 0.6717], ["Mg", 0.9871, 0.7728, 0.9019], ["O", 0.5694, 0.0052, 0.6674], ["O", 0.2698, 0.1256, 0.6161], ["O", 0.1317, 0.6211, 0.4515], ["Ta", 0.5695, 0.5143, 0.8423], ["O", 0.8653, 0.44, 0.5655], ["Ta", 0.7468, 0.2666, 0.7586], ["O", 0.8397, 0.4849, 0.9688], ["O", 0.1973, 0.8969, 0.7388], ["O", 0.5159, 0.659, 0.7405], ["O", 0.2154, 0.2697, 0.4955], ["Ta", 0.2957, 0.0235, 0.7755], ["O", 0.2485, 0.5586, 0.5418], ["O", 0.2953, 0.5096, 0.9466], ["O", 0.152, 0.7734, 0.8832], ["O", 0.1609, 0.1239, 0.7742], ["O", 0.3364, 0.0605, 0.7082], ["O", 0.1958, 0.805, 0.5699], ["O", 0.6623, 0.6344, 0.8908], ["Ta", 0.0921, 0.1644, 0.5307], ["O", 0.5043, 0.7764, 0.9522], ["Ta", 0.5689, 0.5522, 0.6145], ["O", 0.1357, 0.299, 0.5688], ["Ta", 0.2696, 0.6605, 0.586], ["O", 0.4004, 0.0346, 0.888], ["Mg", 0.8425, 0.0924, 0.6046], ["O", 0.1637, 0.0125, 0.5357], ["O", 0.2517, 0.6752, 0.7669], ["O", 0.8639, 0.8618, 0.863], ["Ta", 0.1709, 0.3848, 0.8512], ["Ta", 0.006, 0.203, 0.7917], ["O", 0.4521, 0.9932, 0.5905], ["O", 0.8217, 0.9745, 0.6507], ["O", 0.6271, 0.2328, 0.7993], ["O", 0.3997, 0.1287, 0.8031], ["Mg", 0.2721, 0.9665, 0.582], ["Mg", 0.5735, 0.3391, 0.5198], ["O", 0.9212, 0.801, 0.5747], ["Ta", 0.4181, 0.064, 0.6545], ["O", 0.9167, 0.6107, 0.8895], ["Mg", 0.7188, 0.2678, 0.8554], ["O", 0.4465, 0.5704, 0.888], ["O", 0.1247, 0.127, 0.9815], ["O", 0.0668, 0.8136, 0.6743], ["O", 0.4685, 0.4195, 0.4793], ["O", 0.7219, 0.5172, 0.8204], ["Ta", 0.9251, 0.4602, 0.9181], ["O", 0.4764, 0.912, 0.7817], ["Ta", 0.1673, 0.9468, 0.6829], ["Ta", 0.897, 0.8823, 0.7937], ["O", 0.7125, 0.1286, 0.7244]]}, "definitions": "The barrier for holes is the channel's valence edge less the insulator's, and that for electrons is the insulator's conduction edge less the channel's. By our own rule, the glass's valence edge passes over one filled level for every 20 anions, which in oxides usually puts it 0.2 to 0.7 eV under the highest, and with nitrogen can put it further. Its conduction edge passes over up to as many empty levels that are spread over fewer than ten atoms.", "run_times": ["r²SCAN and HSE06 on the channel's crystal in our DFT code (8 atoms): 40 s on 16 vCPUs (AMD EPYC).", "melt, quench and vibrations of the glass with PET-MAD, 6 runs (110 atoms): 1,496 to 3,610 s each on 4 vCPUs (AMD EPYC).", "r²SCAN relaxation of the glass in our DFT code, 6 runs (110 atoms): 138 to 618 s each on 16 vCPUs (AMD EPYC, Intel Xeon).", "levels of the glass in our DFT code, once with HSE06 and twice with dielectric-dependent PBE0, 6 runs (110 atoms): 251 to 332 s each on 16 vCPUs (AMD EPYC).", "melt and quench of the insulator on the channel with PET-MAD, 10 runs (225 atoms): 567 to 3,404 s each on 16 vCPUs (AMD EPYC, Intel Xeon).", "r²SCAN relaxation of the stack in our DFT code, 10 runs (225 atoms): 135 to 508 s each on 16 vCPUs (AMD EPYC, Intel Xeon)."]}